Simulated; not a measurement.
{"series": "β-Hydride elimination from tBu in MH3(tBu), in the gas", "what_changes": "the central atom, M", "about": "These values are gathered from the members' own records, and the series may have further members that aren't given here. A pair of members is compared in the methods that have both. The methods disagree on it if two put it in opposite orders, each by more than any stated margin, and it's otherwise too close to tell if one is within that margin. Signs are counted likewise. A percentage is null where the mean size is within the margin. Agreement between methods doesn't show that they're right.", "quantities": [{"quantity": "the reaction's enthalpy at 298 K, in kJ/mol", "methods_and_checks": ["Single points, in Gaussian bases, on PBE0-D3(BJ) structures, with shared vibrational and spin–orbit terms. CCSD(T) is in a triple-zeta basis, with MP2's correction to quadruple zeta. A member may never have been made. The check that follows covers only the members that are marked as within it. On 16 measured enthalpies of reductive elimination (of H2, CH4, SiH4 or a halogen, mostly from groups 13 and 14), ωB97M-V is off by a mean of 11 kJ/mol (3.7%), and passes the marks that were set beforehand."], "members": [{"member": "SiH3(tBu)", "ωB97M-V": 99.8, "PBE0-D3(BJ)": 107.8, "r²SCAN-D4": 98.7, "ωB97M(2)": 100.5, "CCSD(T)": 96.6}, {"member": "GeH3(tBu)", "ωB97M-V": 89.3, "PBE0-D3(BJ)": 96.9, "r²SCAN-D4": 88.2, "ωB97M(2)": 92.4, "CCSD(T)": 91.1}, {"member": "SnH3(tBu)", "ωB97M-V": 79.8, "PBE0-D3(BJ)": 87.9, "r²SCAN-D4": 79.6, "ωB97M(2)": 83.5, "CCSD(T)": 83.3}], "agreement": {"margin": 4.0, "all methods": {"on_each_member's_sign": {"agree": 3, "disagree": 0}, "on_each_pair's_order": {"agree": 3, "disagree": 0}}, "PBE0-D3(BJ) against ωB97M-V": {"on_each_member's_sign": {"agree": 3, "disagree": 0}, "on_each_pair's_order": {"agree": 3, "disagree": 0}, "mean_difference": 7.9, "mean_absolute_difference_as_percent_of_the_mean_size": 8.8, "mean_absolute_difference_in_changes_between_members_as_percent_of_their_mean_size": 2.5}, "r²SCAN-D4 against ωB97M-V": {"on_each_member's_sign": {"agree": 3, "disagree": 0}, "on_each_pair's_order": {"agree": 3, "disagree": 0}, "mean_difference": -0.8, "mean_absolute_difference_as_percent_of_the_mean_size": 0.9, "mean_absolute_difference_in_changes_between_members_as_percent_of_their_mean_size": 4.5}, "ωB97M(2) against ωB97M-V": {"on_each_member's_sign": {"agree": 3, "disagree": 0}, "on_each_pair's_order": {"agree": 3, "disagree": 0}, "mean_difference": 2.5, "mean_absolute_difference_as_percent_of_the_mean_size": 2.8, "mean_absolute_difference_in_changes_between_members_as_percent_of_their_mean_size": 15.0}, "CCSD(T) against ωB97M-V": {"on_each_member's_sign": {"agree": 3, "disagree": 0}, "on_each_pair's_order": {"agree": 3, "disagree": 0}, "mean_difference": 0.7, "mean_absolute_difference_as_percent_of_the_mean_size": 3.2, "mean_absolute_difference_in_changes_between_members_as_percent_of_their_mean_size": 33.5}}}, {"quantity": "the saddle point's enthalpy over the separate reactants at 298 K, in kJ/mol", "methods_and_checks": ["Single points, in Gaussian bases, on PBE0-D3(BJ) structures, with shared vibrational and spin–orbit terms. CCSD(T) is in a triple-zeta basis, with MP2's correction to quadruple zeta. A member may never have been made. The check that follows covers only the members that are marked as within it. A check on 9 measured activation energies (of β-hydride elimination from alkyls of B, Al and Ga, and of the decay of SiH4, Si2H6 and GeH4) missed its marks, as only 5 gave a saddle in PBE0. With ωB97M-V added for such saddles, 9 of the same cases give one, and ωB97M-V is off by a mean of 10 kJ/mol (6.3%), and most on Si2H6, whose saddle lies under its products. Its changes between like molecules are 83% off, and too few are clear for a verdict."], "members": [{"member": "SiH3(tBu)", "PBE0-D3(BJ)": 344.7, "r²SCAN-D4": 338.8, "ωB97M(2)": 367.3, "CCSD(T)": 364.5}, {"member": "GeH3(tBu)", "PBE0-D3(BJ)": 381.0, "r²SCAN-D4": 375.5, "ωB97M(2)": 405.9, "CCSD(T)": 402.6}, {"member": "SnH3(tBu)", "ωB97M-V": 341.5, "PBE0-D3(BJ)": 328.6, "r²SCAN-D4": 319.1, "ωB97M(2)": 348.8, "CCSD(T)": 345.1}]}]}